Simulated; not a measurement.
{"formula": "KCaBe2(BO3)2F", "space_group": "P-31c", "property": "Seebeck coefficient against doping and temperature", "of": {"carriers": "holes"}, "method": {"name": "Boltzmann equation at a constant relaxation time, on HSE06's bands with spin–orbit coupling, as our own script fitted them to its levels and r²SCAN's", "program": "The DFT code and BoltzTraP2 26.3.1", "known_error": "In our only tests with gaps over 1 eV in r²SCAN, on three oxides and TiCoSb, whose gaps reach 2.2 eV, it fell short of all 14 measured coefficients, typically by a third. Our checks add no k-points between the lines that a note describes, so a value can occasionally be off by several times what they show, above all where many bands cross near an edge, as in a supercell."}, "notes": ["Each mass is that of one parabolic band with as many holes and the same conductivity or Seebeck coefficient.", "While one sign of carrier conducts, the coefficient depends on how the relaxation time changes with energy, and not on its length. The second set of values has scattering in proportion to the density of states, which in doped crystals missed measurements by more, nearly always falling short, and sometimes had the wrong sign.", "Doping only moves the Fermi level in the static crystal's bands, which is crude at 10²¹ per cm³. Phonon drag and polarons are left out, and whether the crystal can be so doped or so heated isn't calculated.", "The remaining notes are on the crystal's structure and ground state.", "The gap in r²SCAN is typically 20 to 30% too narrow, by our tests."], "caution": "Some of these results are doubtful; see the notes after them.", "values": {"net_doping_per_cm3": [1e+18, 1e+19, 1e+20, 1e+21], "seebeck_coefficient_microvolt_per_K": {"300 K": [756, 558, 360, 160], "600 K": [812, 614, 415, 217], "900 K": [848, 649, 451, 253]}, "seebeck_coefficient_with_scattering_by_density_of_states_microvolt_per_K": {"300 K": [741, 542, 344, 141], "600 K": [789, 591, 392, 192], "900 K": [829, 630, 432, 234]}, "seebeck_coefficient_by_axis_microvolt_per_K": {"a": {"300 K": [756, 558, 359, 160], "600 K": [810, 611, 413, 214], "900 K": [844, 646, 447, 249]}, "c": {"300 K": [null, null, null, null], "600 K": [null, null, null, null], "900 K": [null, null, null, null]}}, "conductivity_over_relaxation_time_1e18_per_ohm_m_s": {"300 K": [0.008, 0.08, 0.79, 7.4], "600 K": [0.0053, 0.053, 0.52, 4.8], "900 K": [0.0036, 0.036, 0.36, 3.4]}, "conductivity_over_relaxation_time_by_axis_1e18_per_ohm_m_s": {"a": {"300 K": [0.012, 0.12, 1.2, 11], "600 K": [0.0078, 0.078, 0.77, 7.2], "900 K": [0.0053, 0.053, 0.52, 4.9]}, "c": {"300 K": [null, null, null, null], "600 K": [null, null, null, null], "900 K": [null, null, null, null]}}, "fermi_level_below_the_valence_band_top_eV": {"300 K": [-0.18, -0.12, -0.06, 0.01], "600 K": [-0.4, -0.29, -0.17, -0.04], "900 K": [-0.65, -0.47, -0.29, -0.11]}, "conductivity_mass_in_electron_masses": {"300 K": [3.5, 3.5, 3.6, 3.8], "600 K": [5.4, 5.4, 5.4, 5.8], "900 K": [7.8, 7.8, 7.9, 8.4]}, "seebeck_mass_in_electron_masses": {"300 K": [7.7, 7.7, 7.6, 6.7], "600 K": [5.9, 5.9, 5.9, 5.6], "900 K": [5.2, 5.2, 5.2, 5.0]}, "highest_power_factor_over_relaxation_time_1e10_W_per_m_K2_s": {"300 K": 20, "600 K": 23, "900 K": 21}, "doping_at_that_power_factor_per_cm3": {"300 K": 8e+20, "600 K": 1e+21, "900 K": 1e+21}, "seebeck_coefficient_at_that_power_factor_microvolt_per_K": {"300 K": 184, "600 K": 217, "900 K": 253}, "gap_of_these_bands_eV": 7.13}, "structure": {"cell": {"a": 4.709, "c": 14.563}, "sites": [["K", "2a", 0, 0, 0.25], ["Ca", "2b", 0, 0, 0], ["Be", "4f", "1/3", "2/3", 0.1332], ["B", "4f", "1/3", "2/3", 0.6055], ["O", "12i", 0.0223, 0.3984, 0.6044], ["F", "2c", "1/3", "2/3", 0.25]], "relaxed_in": "r²SCAN", "starting_structure": "a measured one from the Crystallography Open Database"}, "ground_state": {"method": "r²SCAN", "program": "dft", "energy_above_hull_meV_per_atom": 0, "magnetic_order": "none"}, "notes_on_the_results": {"notes": ["The bands are r²SCAN's, corrected by a fit to HSE06's own levels at 34 k-points. Near the edges the fit misses a point that is left out of it by about 4 meV, on average.", "The bands have a gap of 7.13 eV, against a gap of 5.88 eV in r²SCAN with spin–orbit coupling.", "The sums count the calculated bands' states within 1.2 eV of the band edges, with BoltzTraP2's limit on the Fermi function's argument (fd._FD_XMAX) set to 60. For the second set, our script finds the mean squared velocity at each energy in bins of 0.005 meV, on up to eight randomly shifted k-meshes.", "BoltzTraP2 interpolated the bands from 714 k-points that symmetry leaves distinct, and misses further points near the edges by about 1 meV. The crystal's lattice planes lie up to 14.6 Å apart, so each k-point near a band edge was put on a line of 16 across the zone, at right angles to those planes. As a check, the sums were repeated with lines of half as many, and with a Fourier series that is smoother from one line to the next, each time with other random shifts. That changes the given tables of Seebeck coefficients and conductivities by 4% or less, with a coefficient's size taken as at least 86 μV/K and at most 500. Any that it changes by over 5%, or doesn't give, is null, as is an axis's coefficient wherever its conductivity is. So is any mass or power factor that rests on one, or itself changes by over 10%, or whose best doping isn't settled. The values along an axis are null wherever it conducts under 2% as well as the best, since the fit's errors of a few meV can exceed the bands' own dispersion along it.", "The values without an axis are for grains of all orientations side by side. It can conduct under 5% as well along c as it does at best, so the coefficient there is of little use.", "The highest power factor is sought among the dopings of 10¹⁷ to 10²¹ per cm³ that give the coefficient the carriers' own sign, and leave the Fermi level within 0.5 eV of the gap. At 600 and 900 K it is still rising at one of those limits."]}, "run_times": {"this_property": ["r²SCAN+SOC single point with band energies, 4 runs (26 atoms, 48 k-points): from 10 s (bands at 4 k-points) to 49 s (bands at 92 k-points) on 16 vCPUs (AMD EPYC), summing to 1.7 min.", "Gaussian-process model of a hybrid's correction to the bands, 3 runs: 1 s each on 4 vCPUs (Intel Xeon), summing to 3 s.", "HSE06+SOC single point with band energies, 2 runs (26 atoms, 12 k-points, light settings): 2.6 min (bands at 12 k-points) and 3.8 min (bands at 18 k-points) on 16 vCPUs (AMD EPYC).", "r²SCAN+SOC single point with band energies, 6 runs (26 atoms, 48 k-points): from 43 s (bands at 104 k-points) to 2.5 min (bands at 105 k-points) on 16 vCPUs (Intel Xeon), summing to 8.4 min.", "BoltzTraP2, band interpolation and Boltzmann transport, 3 runs (26 atoms, 20 bands): from 35 s to 65 s (both of those: 714 irreducible k-points) on 4 vCPUs, summing to 2.5 min.", "Together these used 4.6 vCPU-hours."]}}